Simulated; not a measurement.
{"formula": "LiNdTi2O6", "space_group": "Pmc2_1", "property": "effective masses", "method": {"name": "r²SCAN without spin–orbit coupling or phonons, as the bare bands' conductivity masses, averaged over each edge's carriers at 300 K", "program": "Our DFT code and BoltzTraP2 26.3.1"}, "notes": ["A carrier's mass is the harmonic mean over directions.", "The distance to the next band is the least at one k-point, among the states within 0.1 eV of the edge.", "Real 4f levels, which are left out, can lie within the gap, and then take the place of a band edge.", "Coordinates of k are in the reciprocal axes of the conventional cell.", "The remaining notes are on the crystal's structure and ground state.", "Nd is calculated as trivalent, with its 4f electrons held in the core, so their moment and levels are left out. Its PAW file is pslibrary's, regenerated with an added f projector that was set by agreement with VASP.", "The gap in r²SCAN is usually too narrow, but the 4f levels that are left out, above all Pr's and Tb's, can really lie inside a wide gap, and make the real one narrower still."], "caution": "Some of these results are doubtful; see the notes after them.", "values": {"electron_mass_mₑ": 3.6, "electron_masses_by_direction_mₑ": {"along b": 2.8, "along c": 3.2, "along a": 6.4}, "electron_density_of_states_mass_mₑ": 7.3, "effective_density_of_conduction_states_at_300_K_per_cm3": 4.9e+20, "conduction_bottom_at": "near k = (0.25, 0, 0)", "distance_to_the_next_conduction_band_eV": 0.0, "hole_mass_mₑ": 5.0, "hole_masses_by_direction_mₑ": {"along b": 3.3, "along c": 5.4, "along a": 9.1}, "hole_density_of_states_mass_mₑ": 8.6, "effective_density_of_valence_states_at_300_K_per_cm3": 6.4e+20, "valence_top_at": "zone-boundary point k = (0.5, 0.5, 0)", "distance_to_the_next_valence_band_eV": 0.0}, "structure": {"cell": {"a": 7.62, "b": 5.329, "c": 5.54}, "sites": [["Li", "2a", 0, 0.2106, 0], ["Nd", "2b", 0.5, 0.2354, 0.0782], ["Ti", "4c", 0.2332, 0.2619, 0.6006], ["O", "2a", 0, 0.1521, 0.6319], ["O", "2b", 0.5, 0.3257, 0.647], ["O", "4c", 0.2135, 0.4439, 0.9342], ["O", "4c", 0.2976, 0.0398, 0.3548]], "relaxed_in": "r²SCAN", "starting_structure": "a calculated one from the Materials Project"}, "ground_state": {"method": "r²SCAN", "program": "our DFT code", "energy_above_hull_meV_per_atom": 13, "magnetic_order_without_4f_moments": "none"}, "notes_on_the_results": {"on_the_method": {"known_error": "We have no test on bands as narrow as its electrons' and holes', whose masses depend strongly on the functional, and whose real carriers often hop as small polarons."}}, "run_times": {"this_property": ["Our DFT code, r²SCAN single point with band energies, 5 runs (20 atoms, 36 k-points): from 13 s (bands at 54 k-points) to 28 s (bands at 320 k-points) on 16 vCPUs (AMD EPYC), summing to 1.9 min.", "Our DFT code, r²SCAN single point with band energies, 2 runs (20 atoms, 36 k-points): 14 s (bands at 1 k-point) and 21 s (bands at 12 k-points) on 4 vCPUs (AMD EPYC).", "BoltzTraP2, band interpolation and Boltzmann transport (20 atoms, 12 bands, 565 irreducible k-points): 32 s on 4 vCPUs (AMD EPYC).", "Together these used 35 vCPU-minutes."]}}